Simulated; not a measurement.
{"formula": "Ca2Ni3Al9", "space_group": "C2/c", "property": "Bader charges", "method": {"name": "r²SCAN, with Bader's analysis of the density", "program": "our DFT code", "known_error": "In our tests on over 100 crystals, our DFT code's and VASP's mean charges of an element differed by 0.01 e in the median, and by about 0.3 e at most, in perchlorates, where our DFT code's match a calculation with all the electrons."}, "notes": ["Sites are numbered by element in the order of the structure's list, and are given only where an element's atoms differ by 0.05 e or more.", "A Bader charge is not an oxidation state: in a salt it's usually smaller, and in an alloy it also counts how the atoms share the space.", "Our own script averages the atoms' charges, and gives any maximum of the density on a bond between two like atoms of a non-metal or metalloid to those atoms.", "Electrons between the atoms, as in an electride, count as an atom's unless the density has a maximum there."], "values": {"mean_charges_e": {"Ca": 1.22, "Ni": -3.07, "Al": 0.75}, "charges_of_unlike_sites_e": {"Ni1": -3.01, "Ni2": -3.1, "Al1": 0.58, "Al2": 0.82, "Al3": 0.98, "Al4": 0.5, "Al5": 0.79}, "mean_basin_volumes_Å3": {"Ca": 12.7, "Ni": 26.5, "Al": 12.9}}, "structure": {"cell": {"a": 12.883, "b": 7.39, "c": 10.252, "beta": 114.85}, "sites": [["Ca", "8f", 0.1691, 0.0836, 0.2494], ["Ni", "4c", 0.25, 0.25, 0], ["Ni", "8f", 0.0851, 0.2451, 0.5007], ["Al", "4e", 0, 0.3689, 0.25], ["Al", "8f", 0.06, 0.0811, 0.9285], ["Al", "8f", 0.0991, 0.4147, 0.0462], ["Al", "8f", 0.1047, 0.3152, 0.7473], ["Al", "8f", 0.2269, 0.4167, 0.4317]], "relaxed_in": "r²SCAN", "starting_structure": "a calculated one from the Alexandria database"}, "ground_state": {"method": "r²SCAN", "program": "our DFT code", "energy_above_hull_meV_per_atom": 3, "magnetic_order": "none"}, "run_times": {"this_property": ["Our DFT code, r²SCAN single point with Bader charges (28 atoms, 192 k-points): 44 s on 16 vCPUs (AMD EPYC)."]}}